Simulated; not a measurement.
{"formula": "Fe3Ni6Cu", "space_group": "P2_1/m", "property": "magnetic ground state among collinear orders", "method": {"name": "r²SCAN", "program": "dft", "known_error": "On metals of V to Ni other than oxides and halides in our tests, it told rightly whether a magnet has a net moment or is an antiferromagnet in 82 of 96, made strong magnets' net moments 14% too large on average, and gave moments to 13 of 22 that have no magnetic order. Its competing phases and elements may have used any of our builds. Put on one zero, their energies agreed within 0.13 meV per atom in nine of ten, but about one magnetic run in fifty ended in another state."}, "notes": ["The moments are spins alone, and a site's is that within a sphere whose radius is about 0.4 of its atom's shortest bond.", "A label such as Fe1 counts that element's sites, in the structure's order.", "Moments that are too large can reverse the polarisation's sign, as they do in iron.", "r²SCAN puts the magnetic metals Cr, Fe and Co too low in energy beside many of their compounds, so one that has been made can seem unstable, most of all where that element is among its competing phases.", "In our tests r²SCAN made most magnetic metals' net moments too large, a few by over half. A weak moment can be several times too large, and even a large one may not be real."], "caution": "Some of these results are doubtful; see the notes after them.", "structure": {"cell": {"a": 6.653, "b": 4.086, "c": 8.724, "beta": 110.75}, "sites": [["Fe", "2e", 0.079, 0.25, 0.2243], ["Fe", "2e", 0.2938, 0.25, 0.0216], ["Fe", "2e", 0.6734, 0.25, 0.621], ["Ni", "2e", 0.0912, 0.25, 0.7291], ["Ni", "2e", 0.291, 0.25, 0.5258], ["Ni", "2e", 0.4902, 0.25, 0.3222], ["Ni", "2e", 0.4927, 0.25, 0.8286], ["Ni", "2e", 0.6914, 0.25, 0.132], ["Ni", "2e", 0.891, 0.25, 0.928], ["Cu", "2e", 0.8909, 0.25, 0.4304]], "relaxed_in": "r²SCAN", "starting_structure": "a calculated one from the Alexandria database"}, "values": {"magnetic_order": "ferromagnetic", "kind_of_order_is_decided_in_this_method": true, "net_moment_μB_per_formula_unit": 13.34, "magnetisation_T": 1.4, "site_moments_μB": {"Fe1": 3.13, "Fe2": 3.14, "Fe3": 3.13, "Ni1": 0.73, "Ni2": 0.75, "Ni3": 0.79, "Ni4": 0.77, "Ni5": 0.79, "Ni6": 0.83}, "spin_polarisation_at_fermi_level_percent": -53, "list_of_orders": [{"order": "parallel spins", "energy_meV_per_magnetic_atom": 0}, {"order": "spins opposed in none of the Fe1–Fe2 pairs at 2.64 Å, none of the Fe1–Fe3 pairs at 2.67 Å, all of the Fe3–Fe3 pairs at 3.24 Å and none of the Fe2–Fe2 pairs at 3.55 Å", "energy_meV_per_magnetic_atom": 37}, {"order": "spins opposed in none of the Fe1–Fe2 pairs at 2.64 Å, none of the Fe1–Fe3 pairs at 2.67 Å, none of the Fe3–Fe3 pairs at 3.24 Å and all of the Fe2–Fe2 pairs at 3.55 Å", "energy_meV_per_magnetic_atom": 45}, {"order": "spins opposed in all of the Fe1–Fe2 pairs at 2.64 Å, all of the Fe1–Fe3 pairs at 2.67 Å, none of the Fe3–Fe3 pairs at 3.24 Å and none of the Fe2–Fe2 pairs at 3.55 Å", "energy_meV_per_magnetic_atom": 52}]}, "ground_state": {"method": "r²SCAN", "program": "dft", "energy_above_hull_meV_per_atom": 63}, "notes_on_the_results": {"notes": ["By their coarse meshes of k-points, the list's energies can be several meV off.", "The polarisation is averaged over about 0.1 eV, and is negative since it favours the minority spin.", "This is the lowest state found from 37 collinear starts. The list's distances and energies, per Fe or Ni atom, are from rougher runs with fewer k-points, on the structure relaxed from parallel spins. With the two compared states relaxed and with the full k-points, the best other state lies 36 meV per Fe or Ni atom higher. The list leaves out further states, from +56 up."]}}